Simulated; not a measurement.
{"formula": "GdCrF6", "space_group": "R-3", "property": "Mössbauer parameters", "of": {"nucleus": "155Gd"}, "method": {"name": "r²SCAN", "program": "dft", "known_error": "In our tests its isomer shifts missed 17 measured ones by 0.02 mm/s on average, of a range of 0.7."}, "notes": ["The parameters are for atoms at rest. Velocities are for the γ ray of 86.5 keV. They are calculated without the U, on the structure and in the magnetic order that r²SCAN+U gave. The coupling is eQVzz, for the ground level's tabulated quadrupole moment Q of +1270 mb (Stone, IAEA, INDC(NDS)-0833, 2021).", "The isomer shift is against a source in SmPd₃, from the density at the nucleus by a straight line that is fitted to the measured shifts of 17 sites. Thirteen of those sites are in closely related silicides, and none is in an oxide. In our tests on three metals, Vzz was 0.4 to 1.6 times the measured one.", "Spin–orbit coupling is left out, which can move the gradients at and beside Gd. In our tests it moved some heavy elements' by next to nothing, and Bi's in Bi₂Se₃ by over half.", "The gradients are those of the magnetic state, whose order, uneven filling of the orbitals or slight distortion can give a site a gradient or an asymmetry that the structure's symmetry forbids.", "The remaining notes are on the crystal's structure and ground state.", "In our tests on five chlorides and bromides, the gap in r²SCAN with a U was up to 1.5 eV too narrow. We have tested no fluoride, whose gap may be several eV too narrow.", "r²SCAN+U can choose the wrong magnetic order, or give one to a crystal that really has none."], "caution": "The crystal's structure or ground state is in some doubt; see the notes after the results.", "structure": {"cell": {"a": 5.403, "c": 14.439}, "sites": [["Gd", "3a", 0, 0, 0], ["Cr", "3b", 0, 0, 0.5], ["F", "18f", 0.0298, 0.3988, 0.2437]], "relaxed_in": "r²SCAN+U (U = 1 eV on Cr)", "starting_structure": "a calculated one, made by putting other elements into a structure from the Materials Project or the Crystallography Open Database and relaxing it with the learned potential PET-OMat"}, "values": {"sites": {"Gd": {"isomer_shift_mm_per_s": 0.6, "quadrupole_coupling_mm_per_s": -0.95, "Vzz_1e21_V_per_m2": -2.17, "asymmetry": 0, "Vzz_axis": "along c"}}}, "ground_state": {"method": "r²SCAN+U", "program": "dft", "energy_above_hull_meV_per_atom": 60, "magnetic_order": "ferrimagnetic"}, "notes_on_the_results": {"notes": ["No hyperfine field is given, since in our tests at Eu and Gd its contact part was 3 to 8 times the whole measured field.", "The remaining notes are on the crystal's structure and ground state.", "The crystal's relaxation moved far from the starting structure."]}, "run_times": {"this_property": ["r²SCAN single point, 2 runs (8 atoms, spin-polarised): 18 s (98 k-points) and 24 s (7×7×7 k-mesh) on 4 vCPUs (Intel Xeon).", "r²SCAN single point with electric field gradients (8 atoms, 7×7×7 k-mesh, spin-polarised): 56 s on 4 vCPUs (Intel Xeon).", "Together these used 6.5 vCPU-minutes."]}}